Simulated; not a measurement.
{"formula": "Co5Ni", "space_group": "P-62m", "property": "electric field gradients and quadrupole couplings", "method": {"name": "r²SCAN", "program": "our DFT code", "known_error": "In our tests on 74 crystals, none a known magnet or with a U, 83 quadrupole couplings lay typically 10% from the measured ones, but small ones can be far off, and in four salts with nearly degenerate d orbitals Fe's Mössbauer splittings were mostly 1.6 to 3 times too large."}, "notes": ["The gradients are for atoms at rest. Vzz is the tensor's principal value of largest size. A coupling is the size of eQVzz/h, for the isotope's tabulated quadrupole moment Q (Stone, IAEA, INDC(NDS)-0833, 2021). A site's number counts its element's sites in the structure's order.", "The gradient at Ni is less sure than the known error says. In our repeats of gradients over 0.3 × 10²¹ V/m² that passed our other checks, our DFT code's and VASP's sizes differed by over a quarter at 17 of 48 sites of Ni and 12 of 44 of Ir, against 4% of all others.", "The gradients are those of the magnetic state, whose order, uneven filling of the orbitals or slight distortion can give a site a gradient or an asymmetry that the structure's symmetry forbids. Where it makes a site's atoms differ, the largest is given. An NQR line leaves out the hyperfine field of that order, which would split it.", "The remaining notes are on the crystal's structure and ground state.", "r²SCAN puts the magnetic metals Cr, Fe and Co too low in energy beside many of their compounds, so one that has been made can seem unstable, most of all where that element is among its competing phases.", "r²SCAN can give a metal moments that are too large, or that the real one lacks, and can choose the wrong order."], "caution": "Some of these results are doubtful; see the notes after them.", "structure": {"cell": {"a": 4.286, "c": 3.997}, "sites": [["Co", "2c", "1/3", "2/3", 0], ["Co", "3g", 0.3331, 0, 0.5], ["Ni", "1a", 0, 0, 0]], "relaxed_in": "r²SCAN", "starting_structure": "a calculated one from the Alexandria database"}, "values": {"sites": {"Co1": {"Vzz_1e21_V_per_m2": -0.56, "asymmetry": 0.0, "Vzz_axis": "along c", "isotope": "59Co", "quadrupole_coupling_size_MHz": 5.67, "highest_NQR_line_MHz": 1.22}, "Co2": {"Vzz_1e21_V_per_m2": -0.55, "asymmetry": 0.34, "Vzz_axis": "at right angles to c (towards a neighbouring Co)", "isotope": "59Co", "quadrupole_coupling_size_MHz": 5.62, "highest_NQR_line_MHz": 1.19}, "Ni": {"Vzz_1e21_V_per_m2": -0.46, "asymmetry": 0.0, "isotope": "61Ni", "quadrupole_coupling_size_MHz": 1.81, "highest_NQR_line_MHz": 0.904}}}, "ground_state": {"method": "r²SCAN", "program": "our DFT code", "energy_above_hull_meV_per_atom": 23, "magnetic_order": "ferromagnetic"}, "notes_on_the_results": {"notes": ["By Löwdin's projections, Co1's d orbitals hold 7.78 electrons, and dxy + dx²−y² − (dxz + dyz)/2 − dz² is 0.00, with z along the axis of Vzz; Co2's d orbitals hold 7.77 electrons, and dxy + dx²−y² − (dxz + dyz)/2 − dz² is −0.02, with z along the axis of Vzz. These counts move charge from anions to cations, so they compare only between sites with like neighbours, and to about 0.03 electron. A positive imbalance makes Vzz more positive, but uneven p orbitals, which aren't counted, often outweigh it.", "At Ni, a coarser mesh of k-points may change the gradient by up to a quarter, or by 0.04 × 10²¹ V/m² where it is small."]}, "run_times": {"this_property": ["Our DFT code, r²SCAN single point with electric field gradients (6 atoms, 7,581 k-points, spin-polarised): 87 s on 16 vCPUs (AMD EPYC).", "Our DFT code, r²SCAN single point with electric field gradients (6 atoms, 3,600 k-points, spin-polarised): 3.0 min on 4 vCPUs (AMD EPYC).", "Our DFT code, r²SCAN single point (6 atoms, 1,872 k-points, spin-polarised): 1.8 min on 4 vCPUs (AMD EPYC).", "Together these used 42 vCPU-minutes."]}}